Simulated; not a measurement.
{"material": "amorphous SiO₂/largely crystalline HfO₂ with an oxide layer of 75% Sc and 25% La", "family": "dipole layers between amorphous silica and largely crystalline hafnia", "design": {"dopant": "La", "codopant": "Sc", "share": 75}, "added_cations_1e14_per_cm2": {"La": 1.81, "Sc": 5.44}, "method": "Learned potentials made this structure. NEP89 quenched the two films, and PET-MAD relaxed them, and then, with every mass set to 25 u, melted the middle of the stack at 5000 K, held it at 3200 K for 4.5 ps, cooled it to 1400 K in 9 ps and then to 100 K, and relaxed it. r²SCAN at 500 eV (PAW, Γ point, dipole correction) then relaxed it for up to 12 steps, towards 0.12 eV/Å. Atoms tagged 0 stayed where the potentials put them, and those tagged 2 moved as one body. The undoped stacks' and crystalline oxides' values were calculated beforehand in the DFT code, with the same PAW files. A threshold shift is the vacuum step of a blank, which is the same stack with a layer of HfO₂, less this stack's.", "check_against_measurements": "This method missed its check: for six elements, differences between mean shifts were 0.32 V off, where 0.25 was allowed and predicting no change gives 0.44. That supports a large change's direction, and not its size. The other quantities are unchecked. Measured with Sc alone, in other stacks: −0.05 V for a whole film of its oxide, with fixed charge taken out (Adachi et al., ECS Transactions 11(4), 157, 2007).", "limits": "There is no silicon channel, gate metal or fixed charge, and the layer was put at the interface by hand. The potentials have no explicit long-range electrostatics. PET-MAD's energies favour large dipoles more than r²SCAN's do, so it probably exaggerates differences between layers. The slab's free faces can set its gap. The melt's height is fixed by an assumed volume for each oxide, which the added thickness mostly repeats.", "note": "This is one small glass. Its step scatters from glass to glass by 0.6 to 1.2 V, depending on the layer, so only the mean of many is a prediction. A state's shares are as the DFT code divides it among the atoms, and another division would give other shares.", "zero_of_the_shifts": "The blank only adds HfO₂ to HfO₂, which should shift nothing, yet its vacuum step lies 0.26 ± 0.05 V from that of the stack with no layer, for an unknown cause. So the zero of these shifts is unsure by about that much, and those from the blank were mostly more negative than the measured ones.", "threshold_shift_of_all_cells_V": {"mean": -0.344, "standard_error": 0.061, "cells": 128, "mean_from_the_stack_with_no_layer": -0.079}, "r2SCAN": {"vacuum_step_hafnia_less_silica_eV": -0.715, "slab_gap_eV": 4.138, "highest_filled_state_shares": {"O": 0.95, "Si": 0.0, "Hf": 0.04, "Sc": 0.0, "La": 0.01}, "lowest_empty_state_shares": {"O": 0.3, "Si": 0.01, "Hf": 0.12, "Sc": 0.53, "La": 0.04}, "threshold_shift_V": -1.142, "largest_force_left_eV_per_angstrom": 0.4, "dopants": {"La": {"effective_coordination_number": 5.22, "oxygen_bond_angstrom": 2.397, "share_of_its_oxygens_on_Si": 0.54, "share_of_its_oxygens_on_Hf": 0.23}, "Sc": {"effective_coordination_number": 4.41, "oxygen_bond_angstrom": 2.065, "share_of_its_oxygens_on_Si": 0.45, "share_of_its_oxygens_on_Hf": 0.45}}, "Si_O_Si_bridges": 42, "oxygens_on_one_Si": 12, "O_O_bonds": 0}, "structure_from_the_learned_potentials": {"cell_angstrom": [10.5, 10.5, 29.0], "elements": "O O Si O Si O O O O O Si Si O O O O O O O Si O O Si O O O O O Si O O O O Si O Si O Si O O Si O O O Si O O O Si O Si Si Si Si Si O O O O O O O O O Si Si Si Si O Si O Si Hf O O O Hf Hf O O O O O O Hf Hf O O O O O O O O O O O O O O O Hf Hf O O Hf Hf O O Hf Hf O O O Hf O O Hf Hf Hf O Hf O O O O O Hf O O Hf Hf O Hf O O O O Hf Hf O O Hf Hf O Sc Sc Sc La O O O O O O Sc O O La O O Sc O Sc", "tags": "00010011011110000011101100110101000001010110010010111111110011111000000011221221212122212111122122222211211112222122112211212112221121111212111211111111111111111111", "positions_angstrom": [[3.497, 2.172, 6.29], [4.709, 10.22, 8.617], [0.591, 2.062, 8.652], [7.427, 2.582, 9.286], [2.102, 1.363, 6.3], [1.678, 7.81, 5.192], [0.698, 1.76, 10.277], [1.73, 2.563, 13.464], [9.574, 1.588, 8.308], [8.773, 0.828, 10.598], [6.875, 4.008, 9.744], [9.508, 4.821, 11.193], [5.596, 3.795, 10.737], [1.025, 2.388, 5.635], [9.637, 4.157, 6.383], [4.038, 8.484, 5.844], [7.383, 0.137, 8.259], [5.687, 0.768, 6.45], [4.53, 7.342, 10.914], [3.946, 3.774, 10.669], [10.283, 5.615, 10.003], [10.448, 8.305, 8.925], [4.518, 1.113, 9.63], [7.894, 4.775, 10.758], [1.365, 6.654, 7.573], [8.922, 6.267, 8.004], [8.556, 7.437, 10.592], [2.269, 7.561, 9.823], [2.509, 8.99, 5.95], [8.858, 7.928, 13.494], [2.26, 10.498, 5.425], [3.429, 2.228, 10.317], [4.19, 7.248, 8.221], [8.236, 1.189, 9.127], [9.948, 6.637, 5.658], [6.011, 10.142, 7.592], [7.526, 5.428, 5.963], [3.679, 6.755, 9.689], [5.747, 3.474, 6.365], [4.228, 7.05, 13.611], [4.978, 2.168, 6.905], [9.874, 5.513, 12.552], [9.606, 3.218, 11.55], [4.911, 2.234, 8.548], [9.001, 5.64, 6.512], [7.693, 9.51, 11.954], [5.216, 6.1, 6.325], [1.629, 1.094, 7.849], [9.959, 1.634, 11.372], [0.963, 3.523, 8.012], [4.953, 7.838, 12.399], [9.536, 6.953, 9.365], [5.303, 0.52, 12.533], [3.275, 2.892, 13.403], [8.004, 7.944, 12.07], [3.549, 5.111, 9.792], [3.745, 3.785, 14.7], [4.196, 1.582, 13.103], [6.573, 4.87, 8.418], [2.074, 9.091, 7.503], [6.672, 0.991, 13.274], [5.428, 0.748, 10.902], [4.834, 9.454, 12.668], [7.917, 1.048, 16.295], [6.572, 0.122, 16.289], [6.244, 4.941, 6.811], [4.938, 7.596, 6.853], [1.471, 7.997, 8.498], [6.199, 8.6, 7.125], [1.042, 6.544, 5.974], [1.518, 5.007, 5.69], [0.704, 3.779, 6.41], [9.931, 9.041, 19.697], [6.399, 2.236, 18.219], [6.372, 6.509, 21.992], [9.872, 3.986, 21.803], [6.322, 3.652, 19.731], [8.121, 5.394, 22.285], [8.117, 9.273, 23.738], [8.074, 10.37, 20.12], [6.371, 3.985, 21.801], [8.072, 5.131, 19.994], [2.871, 6.508, 21.994], [9.885, 10.463, 18.224], [4.62, 5.395, 22.284], [1.12, 0.146, 22.27], [8.124, 6.834, 23.805], [8.149, 2.586, 20.021], [9.87, 1.266, 21.984], [2.829, 0.01, 18.184], [4.642, 7.84, 19.843], [9.99, 5.127, 18.208], [4.604, 5.129, 20.127], [4.618, 9.274, 23.742], [4.621, 6.833, 23.808], [1.118, 5.09, 20.186], [6.368, 9.237, 21.789], [4.619, 4.02, 23.754], [9.871, 6.511, 21.983], [4.619, 1.578, 23.799], [9.871, 9.24, 21.787], [6.372, 7.984, 23.375], [4.551, 6.351, 18.395], [4.706, 10.335, 20.027], [2.871, 9.235, 21.788], [8.31, 6.46, 18.397], [9.862, 3.738, 19.651], [1.16, 2.625, 19.395], [5.998, 4.743, 18.029], [1.12, 5.394, 22.283], [9.871, 7.982, 23.37], [1.122, 4.02, 23.755], [1.12, 1.578, 23.801], [1.134, 6.011, 15.0], [2.871, 7.983, 23.375], [2.87, 1.261, 21.983], [8.154, 7.887, 19.892], [4.624, 1.118, 18.352], [9.871, 2.727, 23.382], [6.37, 2.727, 23.381], [4.591, 2.53, 20.006], [1.08, 1.066, 18.077], [8.119, 4.02, 23.757], [9.975, 7.643, 18.139], [2.869, 3.984, 21.799], [7.564, 5.513, 13.939], [1.129, 10.359, 20.111], [4.619, 0.145, 22.269], [1.116, 6.833, 23.805], [6.37, 1.261, 21.986], [8.156, 1.157, 18.49], [2.934, 3.712, 19.628], [8.12, 1.578, 23.803], [2.868, 9.036, 19.651], [2.818, 7.634, 18.11], [5.134, 0.863, 16.311], [1.15, 7.837, 20.032], [1.119, 9.273, 23.741], [1.159, 6.424, 18.598], [8.12, 0.148, 22.269], [6.556, 10.114, 17.943], [4.472, 5.887, 16.239], [6.393, 8.884, 19.643], [2.87, 2.727, 23.379], [6.876, 9.416, 15.232], [9.679, 5.946, 14.419], [4.899, 3.705, 16.477], [8.187, 10.153, 13.658], [6.464, 6.963, 15.225], [6.415, 7.377, 18.02], [3.487, 4.014, 12.197], [9.445, 2.631, 17.882], [6.512, 7.346, 12.465], [3.501, 2.685, 17.762], [6.594, 3.491, 15.512], [8.327, 3.771, 16.471], [9.867, 1.02, 12.907], [2.79, 5.145, 18.231], [7.281, 3.523, 13.324], [0.942, 1.359, 16.171], [9.384, 3.619, 14.827], [3.03, 5.807, 14.756], [8.29, 5.895, 16.396], [0.243, 2.116, 14.562]]}, "structure_after_r2SCAN": {"cell_angstrom": [10.5, 10.5, 29.0], "elements": "O O Si O Si O O O O O Si Si O O O O O O O Si O O Si O O O O O Si O O O O Si O Si O Si O O Si O O O Si O O O Si O Si Si Si Si Si O O O O O O O O O Si Si Si Si O Si O Si Hf O O O Hf Hf O O O O O O Hf Hf O O O O O O O O O O O O O O O Hf Hf O O Hf Hf O O Hf Hf O O O Hf O O Hf Hf Hf O Hf O O O O O Hf O O Hf Hf O Hf O O O O Hf Hf O O Hf Hf O Sc Sc Sc La O O O O O O Sc O O La O O Sc O Sc", "tags": "00010011011110000011101100110101000001010110010010111111110011111000000011221221212122212111122122222211211112222122112211212112221121111212111211111111111111111111", "positions_angstrom": [[3.497, 2.172, 6.29], [4.709, 10.22, 8.617], [0.591, 2.062, 8.652], [7.426, 2.579, 9.28], [2.102, 1.363, 6.3], [1.678, 7.81, 5.192], [0.752, 1.715, 10.25], [1.656, 2.494, 13.23], [9.574, 1.588, 8.308], [8.789, 0.858, 10.591], [6.944, 4.032, 9.734], [9.665, 4.81, 11.182], [5.649, 3.822, 10.719], [1.025, 2.388, 5.635], [9.637, 4.157, 6.383], [4.038, 8.484, 5.844], [7.383, 0.137, 8.259], [5.687, 0.768, 6.45], [4.523, 7.318, 10.873], [3.989, 3.766, 10.631], [10.362, 5.594, 9.93], [10.448, 8.305, 8.925], [4.529, 1.105, 9.62], [8.024, 4.74, 10.722], [1.365, 6.654, 7.573], [8.922, 6.267, 8.004], [8.553, 7.332, 10.532], [2.26, 7.528, 9.814], [2.509, 8.99, 5.95], [8.865, 7.843, 13.362], [2.26, 10.498, 5.425], [3.45, 2.22, 10.306], [4.19, 7.248, 8.221], [8.236, 1.189, 9.127], [9.948, 6.637, 5.658], [6.011, 10.142, 7.592], [7.526, 5.428, 5.963], [3.67, 6.728, 9.666], [5.747, 3.474, 6.365], [4.219, 7.018, 13.543], [4.978, 2.168, 6.905], [10.324, 5.461, 12.472], [9.675, 3.19, 11.518], [4.911, 2.234, 8.548], [9.001, 5.64, 6.512], [7.723, 9.446, 11.793], [5.216, 6.1, 6.325], [1.629, 1.094, 7.849], [10.027, 1.607, 11.341], [0.963, 3.523, 8.012], [4.945, 7.815, 12.347], [9.574, 6.923, 9.341], [5.301, 0.471, 12.495], [3.2, 2.824, 13.277], [8.002, 7.887, 11.971], [3.566, 5.083, 9.743], [3.534, 3.683, 14.634], [4.199, 1.553, 13.056], [6.573, 4.87, 8.418], [2.074, 9.091, 7.503], [6.698, 0.868, 13.195], [5.456, 0.747, 10.873], [4.796, 9.425, 12.588], [8.186, 0.745, 15.71], [6.77, -0.086, 15.885], [6.244, 4.941, 6.811], [4.938, 7.596, 6.853], [1.471, 7.997, 8.498], [6.199, 8.6, 7.125], [1.042, 6.544, 5.974], [1.518, 5.007, 5.69], [0.704, 3.779, 6.41], [10.33, 8.761, 19.172], [6.789, 1.971, 17.716], [6.765, 6.186, 21.503], [10.265, 3.663, 21.313], [6.711, 3.334, 19.282], [8.514, 5.071, 21.795], [8.51, 8.95, 23.249], [8.442, 10.065, 19.625], [6.765, 3.662, 21.311], [8.408, 4.815, 19.545], [3.264, 6.186, 21.505], [10.313, 10.283, 17.795], [5.014, 5.072, 21.795], [1.513, -0.177, 21.781], [8.518, 6.511, 23.315], [8.529, 2.237, 19.59], [10.264, 0.943, 21.495], [3.31, -0.469, 17.713], [5.034, 7.534, 19.45], [10.308, 4.904, 17.806], [4.986, 4.812, 19.665], [5.012, 8.951, 23.253], [5.014, 6.51, 23.318], [1.583, 4.788, 19.61], [6.761, 8.914, 21.3], [5.012, 3.697, 23.264], [10.264, 6.189, 21.493], [5.012, 1.255, 23.31], [10.264, 8.917, 21.298], [6.765, 7.661, 22.886], [4.974, 6.059, 18.019], [5.133, 10.035, 19.6], [3.264, 8.912, 21.299], [8.682, 6.199, 17.994], [10.199, 3.45, 19.165], [1.409, 2.292, 18.989], [6.422, 4.429, 17.561], [1.513, 5.071, 21.794], [10.264, 7.659, 22.88], [1.515, 3.697, 23.266], [1.514, 1.255, 23.312], [1.396, 5.915, 15.596], [3.264, 7.66, 22.886], [3.263, 0.938, 21.494], [8.548, 7.597, 19.468], [4.983, 0.797, 17.992], [10.264, 2.405, 22.893], [6.764, 2.404, 22.892], [4.961, 2.258, 19.49], [1.685, 0.752, 17.681], [8.513, 3.697, 23.268], [10.256, 7.419, 17.569], [3.262, 3.662, 21.31], [7.838, 5.305, 13.525], [1.57, 10.034, 19.625], [5.012, -0.178, 21.779], [1.509, 6.51, 23.315], [6.764, 0.938, 21.497], [8.561, 0.862, 18.017], [3.197, 3.418, 19.182], [8.514, 1.255, 23.314], [3.236, 8.618, 19.183], [3.305, 7.234, 17.602], [5.359, 0.672, 15.939], [1.501, 7.519, 19.328], [1.512, 8.95, 23.252], [1.498, 6.105, 17.766], [8.514, -0.175, 21.78], [6.886, 9.894, 17.503], [4.845, 5.66, 15.876], [6.783, 8.605, 19.201], [3.264, 2.404, 22.889], [6.929, 9.16, 14.88], [9.716, 5.512, 14.354], [4.858, 3.494, 16.18], [8.304, 10.038, 13.519], [6.693, 6.769, 14.897], [6.773, 7.126, 17.601], [3.524, 3.994, 12.154], [9.569, 2.505, 17.357], [6.502, 7.298, 12.381], [3.523, 2.125, 17.455], [6.472, 3.313, 15.072], [8.108, 3.466, 16.218], [9.919, 0.913, 12.822], [3.311, 4.678, 17.622], [7.308, 3.267, 12.995], [1.257, 1.064, 15.828], [9.402, 3.453, 14.609], [3.182, 5.776, 14.804], [8.47, 5.582, 16.029], [0.27, 1.942, 14.472]]}, "run_times": ["melt and quench of 2 cells with the learned potential PET-MAD, 64 runs (164 atoms): 1,986 to 5,424 s each on 4 vCPUs (AMD EPYC, Intel Xeon).", "r²SCAN relaxation, 128 runs (164 atoms): 110 to 802 s each on 16 vCPUs (AMD EPYC, Intel Xeon).", "HSE06 single point, 4 runs (164 atoms): 373 to 626 s each on 16 vCPUs (AMD EPYC, Intel Xeon)."]}